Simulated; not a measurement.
{"formula": "CsDyMnS3", "space_group": "Cmcm", "property": "magnetic ground state among collinear orders", "method": {"name": "r²SCAN+rVV10", "program": "our DFT code", "known_error": "On insulators without a U in our tests, it told rightly whether a magnet has a net moment or is an antiferromagnet in 124 of 135, missed measured ordered moments by 0.4 μB on average, and gave an order to 9 of 22 that really have none. Its competing phases and elements may have used any of our builds. Put on one zero, their energies agreed within 0.13 meV per atom in nine of ten, but about one magnetic run in fifty ended in another state."}, "notes": ["The moments are spins alone, and a site's is that within a sphere whose radius is about 0.4 of its atom's shortest bond.", "A label such as S2 counts that element's sites, in the structure's order.", "Dy is calculated as trivalent, with its 4f electrons held in the core, so their moment and levels are left out. Its PAW file is pslibrary's, regenerated with an added f projector that was set by agreement with VASP.", "Without a U, the gap in r²SCAN+rVV10 of a compound with moments on an open d shell can be several times too narrow."], "caution": "Some of these results are doubtful; see the notes after them.", "values": {"magnetic_order_without_4f_moments": "antiferromagnetic", "kind_of_order_is_decided_in_this_method": true, "net_moment_without_4f_moments_μB_per_formula_unit": 0.0, "site_moments_without_4f_moments_μB": {"Mn": [3.99, -3.99], "S2": [0.04, -0.04]}, "list_of_orders": [{"order": "the ground state's order (spins opposed in all of the Mn–Mn pairs at 4.04 Å, none at 5.47 Å and half at 7.89 Å)", "energy_meV_per_magnetic_atom": -83}, {"order": "spins opposed in all of the Mn–Mn pairs at 4.04 Å, half at 5.47 Å and half at 7.89 Å", "energy_meV_per_magnetic_atom": -74}, {"order": "spins opposed in all of the Mn–Mn pairs at 4.04 Å, all at 5.47 Å and half at 7.89 Å", "energy_meV_per_magnetic_atom": -65}, {"order": "spins opposed in none of the Mn–Mn pairs at 4.04 Å, all at 5.47 Å and none at 7.89 Å", "energy_meV_per_magnetic_atom": -41}, {"order": "parallel spins", "energy_meV_per_magnetic_atom": 0}]}, "structure": {"cell": {"a": 4.018, "b": 15.247, "c": 10.612}, "sites": [["Cs", "4c", 0, 0.2629, 0.25], ["Dy", "4a", 0, 0, 0], ["Mn", "4c", 0, 0.541, 0.25], ["S", "4c", 0, 0.9518, 0.25], ["S", "8f", 0, 0.3837, 0.5569]], "relaxed_in": "r²SCAN+rVV10", "starting_structure": "a calculated one from the Open Quantum Materials Database"}, "ground_state": {"method": "r²SCAN+rVV10", "program": "our DFT code", "energy_above_hull_meV_per_atom": 0}, "notes_on_the_results": {"notes": ["By their coarse meshes of k-points, the list's energies can be several meV off.", "Spins are opposed in all of the Mn–Mn pairs at 4.02 Å and in none at 5.45 Å. The spins form alternating (110) layers, 3.9 Å apart.", "This is the lowest state found from nine collinear starts. The list's distances and energies, per Mn, are from rougher runs with fewer k-points, on the structure relaxed from parallel spins. With the two compared states relaxed and with the full k-points, this state lies 87 meV per Mn below parallel spins. The list leaves out further states, from −41 up."]}}